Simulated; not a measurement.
{"formula": "AgRh5Se8", "space_group": "F-43m", "property": "electric field gradients and quadrupole couplings", "method": {"name": "r²SCAN", "program": "dft", "known_error": "In our tests on 74 crystals, none a known magnet or with a U, 83 quadrupole couplings lay typically 10% from the measured ones, but small ones can be far off, and in four salts with nearly degenerate d orbitals Fe's Mössbauer splittings were mostly 1.6 to 3 times too large."}, "notes": ["The gradients are for atoms at rest. Vzz is the tensor's principal value of largest size. A site's number counts its element's sites in the structure's order.", "The gradients are those of the magnetic state, whose order, uneven filling of the orbitals or slight distortion can give a site a gradient or an asymmetry that the structure's symmetry forbids. Where it makes a site's atoms differ, the largest is given.", "The remaining notes are on the crystal's structure and ground state.", "r²SCAN can give a metal moments that are too large, or that the real one lacks, and can choose the wrong order."], "caution": "Some of these results are doubtful; see the notes after them.", "values": {"sites": {"Ag": {"Vzz_1e21_V_per_m2": null}, "Rh1": {"Vzz_1e21_V_per_m2": 0.08, "asymmetry": 0.0, "Vzz_axis": "along ⟨100⟩"}, "Rh2": {"Vzz_1e21_V_per_m2": -3.47, "asymmetry": 0.01, "Vzz_axis": "along ⟨111⟩"}, "Se1": {"Vzz_1e21_V_per_m2": 6.83, "asymmetry": 0.03}, "Se2": {"Vzz_1e21_V_per_m2": null}}}, "structure": {"cell": {"a": 10.461}, "sites": [["Ag", "4a", 0, 0, 0], ["Rh", "4c", 0.25, 0.25, 0.25], ["Rh", "16e", 0.626, 0.626, 0.626], ["Se", "16e", 0.3848, 0.3848, 0.3848], ["Se", "16e", 0.86, 0.86, 0.86]], "relaxed_in": "r²SCAN", "starting_structure": "a calculated one from the Alexandria database"}, "ground_state": {"method": "r²SCAN", "program": "dft", "energy_above_hull_meV_per_atom": 43, "magnetic_order": "antiferromagnetic"}, "notes_on_the_results": {"notes": ["In 10²¹ V/m², Vzz comes out as +0.03 (asymmetry 0.00) at Ag and −0.1 (asymmetry 0.40) at Se2. That isn't given as a value, since it changes much with the k-points.", "At Rh1, a coarser mesh of k-points changes the gradient by 16%.", "By Löwdin's projections, Rh1's d orbitals hold 8.19 electrons, and dxy + dx²−y² − (dxz + dyz)/2 − dz² is +0.01, with z along the axis of Vzz; Rh2's d orbitals hold 8.16 electrons, and dxy + dx²−y² − (dxz + dyz)/2 − dz² is −0.03, with z along the axis of Vzz. These counts move charge from anions to cations, so they compare only between sites with like neighbours, and to about 0.03 electron. A positive imbalance makes Vzz more positive, but uneven p orbitals, which aren't counted, often outweigh it.", "The structure's symmetry would allow no gradient at Rh1, but the magnetic order, or a distortion too slight to be shown, breaks that symmetry.", "At Se1, a coarser mesh of k-points may change the gradient by up to a quarter, or by 0.04 × 10²¹ V/m² where it is small.", "The remaining notes are on the crystal's structure and ground state.", "The ground state leaves out spin–orbit coupling, which is strong on Rh, and can change or remove the moments, and with them the order and any gap."]}, "run_times": {"this_property": ["r²SCAN single point with electric field gradients, 2 runs (28 atoms, spin-polarised): 56 s (245 k-points) and 88 s (96 k-points) on 16 vCPUs.", "r²SCAN single point (28 atoms, 216 k-points, spin-polarised): 4.7 min on 16 vCPUs (Intel Xeon).", "Together these used 1.9 vCPU-hours."]}}